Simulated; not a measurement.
{"formula": "Y2AlF9", "space_group": "P-3m1", "property": "band gap", "method": {"name": "HSE06, without phonons or spin–orbit coupling, but for the values that name the coupling", "program": "dft"}, "values": {"band_gap_eV": 9.37, "gap_type": "indirect", "valence_top_at": "A", "conduction_bottom_at": "Γ", "least_direct_gap_eV": 9.48, "least_direct_gap_at": "Γ", "band_gap_with_spin_orbit_eV": 9.36}, "structure": {"cell": {"a": 5.77, "c": 7.152}, "sites": [["Y", "2d", "1/3", "2/3", 0.309], ["Al", "1a", 0, 0, 0], ["F", "3f", 0.5, 0, 0.5], ["F", "6i", 0.1487, 0.8513, 0.1445]], "relaxed_in": "r²SCAN", "starting_structure": "a calculated one, made by putting other elements into a structure from the Materials Project or the Crystallography Open Database and relaxing it with the learned potential PET-OMat"}, "ground_state": {"method": "r²SCAN", "program": "dft", "energy_above_hull_meV_per_atom": 73, "band_gap_eV": 8.02, "magnetic_order": "none"}, "notes_on_the_results": {"notes": ["The gap with spin–orbit coupling is HSE06's, less the 0.01 eV that the coupling takes from the gap in r²SCAN on this structure.", "The remaining notes are on the crystal's structure and ground state.", "The crystal's relaxation began in space group P321 with 12 atoms in the primitive cell, and ended within 0.03 Å of the higher symmetry of space group P-3m1."], "on_the_method": {"known_error": "In our tests on 19 halides to which it gave over 6 eV, HSE06 was 2 eV narrower than the measured gap on average."}}, "run_times": {"this_property": ["HSE06 single point with band energies (12 atoms, 36 k-points, bands at 3 k-points): 12 s on 16 vCPUs (AMD EPYC).", "r²SCAN+SOC single point with band energies (12 atoms, 4×4×4 k-mesh, with a search for the band edges over many further k-points): 11 s on 16 vCPUs (AMD EPYC).", "Together these used 6.1 vCPU-minutes.", "Of these, the runs added for a study of the band edges with spin–orbit coupling (methods run: r²SCAN+SOC) used 2.9 vCPU-minutes.", "A calculation may also rest on runs that weren't added for it."]}}